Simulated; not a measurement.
{"step": "TaCp(CO)4* + H* → Ta(CO)4* + CpH*", "abbreviations": {"CpH": "cyclopentadiene, C5H6", "Cp": "cyclopentadienyl, C5H5"}, "face": "TaSi₂(10-12)", "about": "Part of a network of reactions for the thermal atomic layer deposition of TaSi2 on itself. The slab was cut from the crystal at rev-vdW-DF2's lattice (a = 4.800, c = 6.586 Å), and is 7.6 Å thick, with its lowest 52% of atoms held and Si outermost. In rev-vdW-DF2 it had the lowest surface energy of 24 endings of 6 low-index faces that aren't polar, each in its smallest cell, at chemical potentials midway between those of the film's equilibria with its two neighbouring solids. In rev-vdW-DF2's tests of this slab with Cl, CO and an adatom, a finer k-mesh than the energies' moved an energy of adsorption by up to 0.009 eV (0.6%), a wider cell (where the site was the same) by 0.01 eV (0.7%), and more held layers by 0.06 eV (3.8%), where the percentages are of those energies' mean size.", "method": "Plane-wave PAW DFT in our DFT code. rev-vdW-DF2 made the structures and vibrations, from starts that learned potentials proposed, and r²SCAN+rVV10, optB88-vdW and RPBE are single points on those structures. optB88-vdW is close kin to rev-vdW-DF2, so their agreement shows little, and RPBE has no dispersion, so it binds large fragments too weakly. A star marks what is adsorbed. Each fragment is alone in its cell on a clean face, where a film that grows is crowded and rough. Energies are electronic, with no zero-point energy unless they say so. The slab is Ta36Si80, with its lowest 60 atoms held, in a cell of 2.04 nm² by 27.5 Å, with a dipole correction. Its k-mesh is 2×2 shifted for structures and 2×2 shifted for energies, which are extrapolated from a Gaussian smearing of 0.2 eV. Each energy had a search for lower electronic states. rev-vdW-DF2's also tested for a magnet, and the other methods have spin only where it found one. Wavenumbers are with the slab held still, so by the reduced mass the stretch of a bond to one of its atoms is too low, by up to about half where that atom is much the lighter. Reactants and products are each at their lowest found, and apart, from runs that aren't among those timed here. For a metal complex that any cycle doses, a whole silane, H2, O2, O3 and N2O, that is only among the forms in which it lands from the gas. Atoms count as bonded within 1.22 times the sum of their covalent radii plus 0.1 Å, and hollows of different stacking aren't told apart.", "search": "The learned potential PET-MAD began 64 scans, and refined the lowest. Another learned potential climbed from 32 copies of the lowest tops. DFT tried 2 of the lowest paths, and a lower one may exist. Moves between sites and conformers are taken to be faster than the step. One calculator jumped between all these structures, which is the likely cause of any warning on its trajectory's energy.", "known_errors": ["Against 15 barriers of small molecules on Ru, Rh, Ir and NiAl, derived from measurements (three are those of functionals that match molecular beams, one of them RPBE), the mean absolute error was 0.41 eV (46% of the mean size) in rev-vdW-DF2, 0.50 (55%) in r²SCAN+rVV10, 0.35 (39%) in optB88-vdW and 0.16 (18%) in RPBE. On average rev-vdW-DF2 put the 7 from the gas 0.56 eV (77%) too low, the 5 splittings on the surface 0.29 eV (31%) too low and the 3 recombinations 0.28 eV (22%) too high. In rev-vdW-DF2, 29 differences between them of over 0.2 eV (0.87 on average) were 58% off, and 86% had the right sign. So rev-vdW-DF2 missed our pass mark (0.2 eV and 25%, with differences under 50% off and 85% right in sign). RPBE met it. Trends between faces are barely tested. No measured case had a halogen, a precursor or a large ligand, or was on Mo or a silicide.", "In all 26 whole reactions that were checked against tabulated enthalpies (of metal halides, carbonyls and RuO₄), all four methods put the way from the gaseous precursor to the film too far uphill, by a mean 1.6 to 1.9 eV a molecule (47% to 57% of the mean size). Their spread doesn't show this error, and how it's shared among the steps is unknown.", "A random 162 steps were searched again on PET-MAD alone, about three times as hard and from another seed. In rev-vdW-DF2 its top was over 0.1 eV lower (about 14% of a typical barrier) in 24, and that much higher in 11. Only 10 of the lower ones were converged saddles that lead to the products, and those were at most 0.5 eV lower.", "As a test of the program alone, VASP made r²SCAN+rVV10 single points on the same structures for 1099 steps of smaller fragments without spin. Its barriers differed from our DFT code's by a mean 0.004 eV (0.6% of their mean size), and by at most 0.03."], "outcome": "The top is a saddle that was converged on DFT's forces, with a negative curvature along its mode. DFT relaxations from its two sides gave the structures before and after it. Those could stop at 0.05 eV/Å, so either may be a shelf and no true minimum. It's the highest point of a path of several stages, not all of which DFT followed. The reactants are still whole on both sides of this saddle, so it only changes how they're bound. A further search went on from there towards the products, and its top lies 0.14 eV lower in rev-vdW-DF2.", "top_above_the_reactants_eV": {"r²SCAN+rVV10": 1.78, "optB88-vdW": 1.57, "RPBE": 1.36}, "reaction_energy_eV": {"rev-vdW-DF2": -0.75, "r²SCAN+rVV10": -0.72, "optB88-vdW": -0.61, "RPBE": -0.98, "range": "0.37 eV, 48% of their mean size (0.14 eV without RPBE)", "signs": "agree"}, "rates": {"about": "By transition-state theory, at kT/h over the highest in free energy of the top and the two sides, with no tunnelling, diffusion or count of equivalent paths. Where two fragments meet, a constant is per site, and is to be multiplied by both coverages. The adsorbate's atoms vibrate harmonically on a rigid slab, with imaginary modes and those under 50 cm⁻¹ raised to that, which understates the entropy of what is loosely bound.", "°C": [200, 300, 400], "forward": {"rev-vdW-DF2_zero_point_change_to_the_top_eV": -0.04, "rev-vdW-DF2_prefactor_over_the_top_at_300_°C_per_s": "1.6e+13", "log10_rate_constant_per_s": {"rev-vdW-DF2": [-3.2, -0.3, 1.8], "r²SCAN+rVV10": [-5.3, -2.0, 0.3], "optB88-vdW": [-3.1, -0.2, 1.8], "RPBE": [-0.9, 1.6, 3.4], "range": [4.4, 3.6, 3.1], "range_without_RPBE": [2.2, 1.8, 1.5]}}, "backward": {"rev-vdW-DF2_zero_point_change_to_the_top_eV": -0.13, "rev-vdW-DF2_prefactor_over_the_top_at_300_°C_per_s": "1.0e+13", "log10_rate_constant_per_s": {"rev-vdW-DF2": [-10.5, -6.3, -3.4], "r²SCAN+rVV10": [-12.2, -7.8, -4.6], "optB88-vdW": [-8.9, -5.0, -2.3], "RPBE": [-10.6, -6.4, -3.5], "range": [3.3, 2.8, 2.3], "range_without_RPBE": [3.3, 2.8, 2.3]}}}, "in_rev-vdW-DF2": {"apart": {"TaCp(CO)4*": "Ta to 2 Si and 1 Ta; C to 1 Si; C to 1 Si and 2 Ta; O to 1 Ta", "H*": "H to 1 Si and 1 Ta", "Ta(CO)4*": "Ta to 5 Si and 2 Ta; C to 1 Si and 2 Ta; O to 2 Ta", "CpH*": "C to 1 Ta (×2); C to 1 Si (×2)"}, "along_the_path": {"before": {"eV_against_the_top_on_the_structures_mesh": -0.87, "parting_Ta1–C2_Å": 2.42, "forming_C6–H20_Å": 2.83, "bonded": "Ta to 2 Si and 1 Ta; C to 1 Si (×2); C to 1 Si and 1 Ta; O to 1 Si and 1 Ta; H to 1 Si"}, "top": {"eV_against_the_top_on_the_structures_mesh": 0.0, "parting_Ta1–C2_Å": 2.39, "forming_C6–H20_Å": 2.48, "bonded": "Ta to 3 Si and 1 Ta; C to 1 Si (×2); C to 1 Si and 1 Ta; O to 1 Si and 1 Ta; H to 1 Si"}, "after": {"eV_against_the_top_on_the_structures_mesh": -0.17, "parting_Ta1–C2_Å": 2.5, "forming_C6–H20_Å": 2.66, "bonded": "Ta to 3 Si and 1 Ta; C to 1 Si and 1 Ta; O to 1 Si and 1 Ta; H to 1 Si"}}, "at_the_top": {"bonds_to_the_slab_Å": {"Ta1–Si(s)": [2.77, 3.01, 3.07], "Ta1–Ta(s)": [3.17], "C12–Si(s)": [2.37], "C14–Si(s)": [2.0], "C16–Si(s)": [1.93], "C16–Ta(s)": [2.34], "O17–Si(s)": [1.82], "O17–Ta(s)": [2.24]}, "own_bonds_Å": {"Ta1–C2": 2.39, "C2–C4": 1.44, "C4–C6": 1.41, "C6–C8": 1.4, "Ta1–C10": 2.54, "C2–C10": 1.43, "C8–C10": 1.44, "Ta1–C12": 2.09, "C12–O13": 1.17, "Ta1–C14": 2.33, "C14–O15": 1.19, "Ta1–C16": 2.27, "C16–O17": 1.47, "Ta1–C18": 2.08, "C18–O19": 1.15, "Ta1–H20": 2.09}, "bader_charge_e": -2.58, "bader_charges_e": {"Ta1": 1.73, "C2": -0.21, "C4": -0.08, "C6": -0.03, "C8": -0.04, "C10": -0.16, "C12": 0.65, "O13": -1.09, "C14": 0.34, "O15": -1.08, "C16": -0.79, "O17": -1.26, "C18": 0.89, "O19": -1.09}, "work_function_eV": {"clean": 4.95, "with_it": 4.77}, "d_band_centre_of_the_bonded_atoms_when_clean_eV": 0.59, "largest_move_of_a_slab_atom_Å": 0.67, "wavenumbers_cm-1": "52i 28 49 58 72 83 87 95 106 114 128 135 160 216 287 296 318 328 353 369 385 387 417 431 449 461 467 484 508 569 581 637 719 735 807 810 815 836 849 889 924 998 1008 1045 1058 1111 1247 1316 1346 1400 1434 1618 1725 1872 2003 3107 3118 3127 3131 3141"}}, "notes": ["Whatever has over nine atoms other than H is in a wider cell than the rest. Each energy is taken against its own cell's clean slab."], "notes_on_the_results": {"doubts": ["TaCp(CO)4* moves an atom of the slab by 1.08 Å, so it doesn't simply lie on the face as that was cut.", "Ta(CO)4* moves an atom of the slab by 1.29 Å, so it doesn't simply lie on the face as that was cut."]}, "run_times": ["a search for a fragment's poses with the learned potential PET-MAD (135 atoms): 3,006 s on 16 vCPUs (Intel Xeon).", "a search for a step's saddles with the learned potential PET-MAD, 2 runs (136 atoms): 5,457 to 5,897 s each on 16 vCPUs (AMD EPYC).", "rev-vdW-DF2 search for a saddle and its ends in our DFT code, with the learned potential PET-MAD choosing the steps, 2 runs (136 atoms): 5,952 to 11,704 s each on 16 vCPUs (AMD EPYC, Intel Xeon).", "rev-vdW-DF2 relaxation of a slab in our DFT code (116 atoms): 125 s on 16 vCPUs (AMD EPYC).", "rev-vdW-DF2 single point on a slab in our DFT code, with a search for lower electronic states, 3 runs (116 to 136 atoms): 71 to 527 s each on 16 vCPUs (AMD EPYC).", "r²SCAN+rVV10 single point on a slab in our DFT code, with a search for lower electronic states, 2 runs (116 to 136 atoms): 283 to 331 s each on 16 vCPUs (AMD EPYC, Intel Xeon).", "optB88-vdW single point on a slab in our DFT code, with a search for lower electronic states, 2 runs (116 to 136 atoms): 76 to 169 s each on 16 vCPUs (Intel Xeon).", "RPBE single point on a slab in our DFT code, with a search for lower electronic states, 2 runs (116 to 136 atoms): 64 to 231 s each on 16 vCPUs (AMD EPYC, Intel Xeon).", "searches for saddles and their ends with a learned potential, and not DFT (136 atoms): 33 s on one shared H100.", "rev-vdW-DF2 force constants of an adsorbate by finite differences in our DFT code, 4 runs (136 atoms): 1,156 to 1,428 s each on 16 vCPUs (AMD EPYC, Intel Xeon)."]}